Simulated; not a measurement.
{"formula": "CsLi2BaCl5", "space_group": "P4/mmm", "property": "orbital make-up of the electronic states", "method": {"name": "r²SCAN+rVV10, with Löwdin's projections of the states", "program": "our DFT code", "known_error": "In our tests on 61 crystals, our DFT code and VASP agreed within 0.05 eV on a centre and 1 point on a share nine times in ten, but another choice of orbitals often changes a share by 10 to 60% of itself, and typically moves a centre by 0.1 eV, or by 0.3 for an early metal's d and 0.7 for a metal's p."}, "notes": ["Our DFT code projects the states on free atoms' orbitals, made orthogonal by Löwdin's method, and our own script averages over energy, so counts and shares are approximate.", "A shell's centre is the mean energy of the middle 80% of its filled states, over all its element's atoms, and its marks are the means around their 10% and 90% points. Its count includes its share of the bonds, so a formally empty shell has one too.", "Energies are from the valence-band top, and states are counted down to −17 eV. A shell may have gaps between its marks, so its centre is a mean and needn't be a level. Weight in a distant band can pull a mark far out, and the centre too.", "The shares of the highest filled and the lowest empty state are means over any states that are degenerate with them. Those within 0.3 eV can differ, since a flatter band nearby can outweigh that state.", "The rest of the states lies in shells that aren't named, such as most elements' outer s, or in no orbital, as between the atoms. Most metals' empty p shells aren't projected on, so their neighbours' counts and shares take in part of that weight.", "The empty d shell of Ba is projected on for the shares, and not for the counts.", "The empty d shell of Cs isn't projected on, so the other atoms' shares take in part of that weight.", "The d shell of Ba is wide enough to take in part of the neighbours' states, so its weight in the filled states can be too high.", "These states are calculated without spin–orbit coupling, which would split Ba 5p and Cs 5p.", "The remaining notes are on the crystal's structure and ground state.", "The gap of a halide in r²SCAN+rVV10 is typically 25 to 35% too narrow, by our tests."], "structure": {"cell": {"a": 4.99, "c": 9.505}, "sites": [["Cs", "1a", 0, 0, 0], ["Li", "2h", 0.5, 0.5, 0.242], ["Ba", "1b", 0, 0, 0.5], ["Cl", "1c", 0.5, 0.5, 0], ["Cl", "4i", 0, 0.5, 0.3009]], "relaxed_in": "r²SCAN+rVV10", "starting_structure": "a calculated one from the Alexandria database"}, "values": {"filled_shells": {"Cs 5p": {"electrons_per_atom": 6.0, "centre_eV": -5.71, "lower_mark_eV": -5.8, "upper_mark_eV": -5.5}, "Ba 5p": {"electrons_per_atom": 6.0, "centre_eV": -10.3, "lower_mark_eV": -10.8, "upper_mark_eV": -10.1}, "Cl 3p": {"electrons_per_atom": 5.8, "centre_eV": -1.01, "lower_mark_eV": -2.0, "upper_mark_eV": -0.2}}, "shares_within_0.3_eV_of_the_valence_band_top_percent": {"Cl 3p": 97, "Ba 5d": 1, "the rest": 2}, "shares_within_0.3_eV_of_the_conduction_band_bottom_percent": {"Ba 5d": 68, "Cl 3p": 9, "the rest": 23}, "shares_of_the_highest_filled_state_percent": {"Cl 3p": 98, "Ba 5d": 1, "the rest": 2}, "shares_of_the_lowest_empty_state_percent": {"Ba 5d": 76, "Cl 3p": 8, "the rest": 16}}, "ground_state": {"method": "r²SCAN+rVV10", "program": "our DFT code", "energy_above_hull_meV_per_atom": 4, "magnetic_order": "none"}, "notes_on_the_results": {"notes": ["The highest energy at which Cs 5p holds most of the states is −5.56 eV, and the next band begins 2.90 eV above that. The highest energy at which Ba 5p holds most of the states is −10.06 eV, and the next band begins 4.20 eV above that."]}, "run_times": {"this_property": ["Our DFT code, r²SCAN+rVV10 single point with density of states, 2 runs (9 atoms, 75 k-points, 726-point k-mesh for the density of states): 5 to 6 s each on 16 vCPUs (AMD EPYC).", "Of these, the runs added for the analysis of the shells (methods run: r²SCAN+rVV10) used 80 vCPU-seconds.", "Of these, the runs added for the analysis of the band edges (methods run: r²SCAN+rVV10) used 96 vCPU-seconds.", "A calculation may also rest on runs that weren't added for it."]}}